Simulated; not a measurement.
{"formula": "Zr3IrZn2", "space_group": "P-3m1", "property": "electric field gradients and quadrupole couplings", "method": {"name": "r²SCAN", "program": "dft", "known_error": "These runs use's own PAW data, which differ from the ground state's."}, "notes": ["The gradients are for atoms at rest. Vzz is the tensor's principal value of largest size. A coupling is the size of eQVzz/h, for the isotope's tabulated quadrupole moment Q (Stone, IAEA, INDC(NDS)-0833, 2021). A site's number counts its element's sites in the structure's order.", "Spin–orbit coupling is left out, which can move the gradients at and beside Ir. In our tests it moved some heavy elements' by next to nothing, and Bi's in Bi₂Se₃ by over half."], "caution": "Some of these results are doubtful; see the notes after them.", "values": {"sites": {"Zr1": {"Vzz_1e21_V_per_m2": -8.55, "asymmetry": 0.0, "isotope": "91Zr", "quadrupole_coupling_size_MHz": 36.4, "highest_NQR_line_MHz": 10.9}, "Zr2": {"Vzz_1e21_V_per_m2": 4.54, "asymmetry": 0.0, "isotope": "91Zr", "quadrupole_coupling_size_MHz": 19.3, "highest_NQR_line_MHz": 5.79}, "Ir": {"Vzz_1e21_V_per_m2": 2.95, "asymmetry": 0.0, "Vzz_axis": "along c (towards a neighbouring Zr)", "isotope": "191Ir", "quadrupole_coupling_size_MHz": 58.1, "highest_NQR_line_MHz": 29.1}, "Zn": {"Vzz_1e21_V_per_m2": 0.31, "asymmetry": 0.0, "isotope": "67Zn", "quadrupole_coupling_size_MHz": 0.921, "highest_NQR_line_MHz": 0.276}}}, "structure": {"cell": {"a": 4.674, "c": 5.754}, "sites": [["Zr", "1a", 0, 0, 0], ["Zr", "2d", "1/3", "2/3", 0.3335], ["Ir", "1b", 0, 0, 0.5], ["Zn", "2d", "1/3", "2/3", 0.8346]], "relaxed_in": "r²SCAN", "starting_structure": "a calculated one from the Alexandria database"}, "ground_state": {"method": "r²SCAN", "program": "dft", "energy_above_hull_meV_per_atom": 86, "magnetic_order": "none"}, "notes_on_the_results": {"notes": ["By Löwdin's projections in the DFT code, Ir's d orbitals hold 7.96 electrons, and dxy + dx²−y² − (dxz + dyz)/2 − dz² is 0.00, with z along the axis of Vzz. These counts move charge from anions to cations, so they compare only between sites with like neighbours, and to about 0.03 electron. A positive imbalance makes Vzz more positive, but uneven p orbitals, which aren't counted, often outweigh it.", "The gradient at Ir is less sure than the known error says.", "At Zr1, Zr2 and Zn, a coarser mesh of k-points may change the gradient by up to a quarter, or by 0.04 × 10²¹ V/m² where it is small."]}, "run_times": {"this_property": ["r²SCAN single point with electric field gradients (6 atoms, 3,888 k-points): 1.7 min on 4 vCPUs (Intel Xeon).", "r²SCAN single point with electric field gradients on a coarser k-mesh as a check (6 atoms, 2,112 k-points): 40 s on 4 vCPUs (Intel Xeon).", "r²SCAN single point (6 atoms, 972 k-points): 16 s on 4 vCPUs (AMD EPYC).", "Together these used 11 vCPU-minutes."]}}